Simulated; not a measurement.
{"material": "amorphous SiO₂/largely crystalline HfO₂ with an oxide layer of 75% Ge and 25% In", "family": "dipole layers between amorphous silica and largely crystalline hafnia", "design": {"dopant": "In", "codopant": "Ge", "share": 75}, "added_cations_1e14_per_cm2": {"Ge": 5.44, "In": 1.81}, "method": "Learned potentials made this structure. NEP89 quenched the two films, and PET-MAD relaxed them, and then, with every mass set to 25 u, melted the middle of the stack at 5000 K, held it at 3200 K for 4.5 ps, cooled it to 1400 K in 9 ps and then to 100 K, and relaxed it. r²SCAN at 500 eV (PAW, Γ point, dipole correction) then relaxed it for up to 12 steps, towards 0.12 eV/Å. Atoms tagged 0 stayed where the potentials put them, and those tagged 2 moved as one body. The undoped stacks' and crystalline oxides' values were calculated beforehand in the DFT code, with the same PAW files. A threshold shift is the vacuum step of a blank, which is the same stack with a layer of HfO₂, less this stack's.", "check_against_measurements": "This method missed its check: for six elements, differences between mean shifts were 0.32 V off, where 0.25 was allowed and predicting no change gives 0.44. That supports a large change's direction, and not its size. The other quantities are unchecked. No measured shift was compared for Ge. No measured shift was compared for In.", "limits": "There is no silicon channel, gate metal or fixed charge, and the layer was put at the interface by hand. The potentials have no explicit long-range electrostatics. PET-MAD's energies favour large dipoles more than r²SCAN's do, so it probably exaggerates differences between layers. The slab's free faces can set its gap. The melt's height is fixed by an assumed volume for each oxide, which the added thickness mostly repeats.", "note": "This is one small glass. Its step scatters from glass to glass by 0.6 to 1.2 V, depending on the layer, so only the mean of many is a prediction. A state's shares are as the DFT code divides it among the atoms, and another division would give other shares.", "zero_of_the_shifts": "The blank only adds HfO₂ to HfO₂, which should shift nothing, yet its vacuum step lies 0.26 ± 0.05 V from that of the stack with no layer, for an unknown cause. So the zero of these shifts is unsure by about that much, and those from the blank were mostly more negative than the measured ones. This layer's mean shift is negative from the blank and positive from the stack with no layer, so the calculation doesn't show which way it moves a threshold.", "threshold_shift_of_all_cells_V": {"mean": -0.107, "standard_error": 0.071, "cells": 124, "mean_from_the_stack_with_no_layer": 0.168}, "r2SCAN": {"vacuum_step_hafnia_less_silica_eV": -0.258, "slab_gap_eV": 2.913, "highest_filled_state_shares": {"Si": 0.0, "O": 0.95, "Hf": 0.05, "Ge": 0.0, "In": 0.0}, "lowest_empty_state_shares": {"Si": 0.02, "O": 0.58, "Hf": 0.03, "Ge": 0.11, "In": 0.25}, "threshold_shift_V": -1.27, "largest_force_left_eV_per_angstrom": 0.097, "dopants": {"Ge": {"effective_coordination_number": 4.11, "oxygen_bond_angstrom": 1.772, "share_of_its_oxygens_on_Si": 0.29, "share_of_its_oxygens_on_Hf": 0.48}, "In": {"effective_coordination_number": 4.26, "oxygen_bond_angstrom": 2.119, "share_of_its_oxygens_on_Si": 0.33, "share_of_its_oxygens_on_Hf": 0.56}}, "Si_O_Si_bridges": 44, "oxygens_on_one_Si": 8, "O_O_bonds": 0}, "structure_from_the_learned_potentials": {"cell_angstrom": [10.5, 10.5, 29.0], "elements": "Si O O O O O O O O O Si O Si O O Si Si Si O O O O Si O O O O O Si O O Si O O O Si Si O O O O O O O O Si O Si O O Si Si Si O Si Si Si Si O O Si O O Si O O O Si O O Si O O O Hf Hf Hf O O Hf Hf O O O O Hf O O O Hf O O Hf O O O Hf O O Hf Hf Hf O Hf O O O O Hf O Hf O O O Hf Hf O O O O Hf O Hf O Hf O O O O Hf O O O O O O O Hf O O O O Hf Hf O O Ge O In Ge Ge O Ge O Ge O In O O O O O O O Ge O O", "tags": "10111111100010110000100100100100111111000100100010111111100011001100011121121111111122221112121212122121122122222111212221212212122211211121122211111111111111111111111", "positions_angstrom": [[7.819, 4.692, 12.768], [1.604, 3.578, 8.688], [8.826, 1.575, 9.86], [9.72, 3.869, 9.937], [8.828, 5.864, 12.304], [8.087, 9.694, 9.89], [7.202, 0.256, 12.336], [3.752, 3.922, 11.844], [5.554, 9.735, 10.645], [5.848, 6.997, 9.051], [1.526, 3.075, 7.155], [8.261, 9.441, 5.424], [9.066, 2.753, 10.901], [1.726, 1.472, 7.09], [10.328, 7.63, 11.388], [1.187, 6.904, 10.847], [8.939, 3.014, 6.07], [4.393, 4.19, 7.097], [9.164, 0.213, 7.547], [5.529, 4.785, 6.038], [4.675, 1.77, 10.211], [5.599, 0.946, 6.252], [9.341, 0.075, 5.929], [2.723, 9.113, 12.566], [7.541, 5.536, 7.608], [2.897, 3.779, 6.491], [5.766, 2.499, 12.407], [0.413, 10.182, 5.667], [8.28, 0.438, 8.867], [5.674, 4.283, 10.195], [4.138, 5.215, 8.33], [7.196, 8.347, 6.056], [0.861, 5.783, 9.745], [7.641, 8.197, 11.825], [0.665, 10.109, 10.709], [1.002, 2.73, 12.501], [1.757, 9.505, 9.562], [6.357, 5.374, 12.889], [1.435, 9.415, 7.907], [3.192, 10.084, 6.019], [8.231, 4.339, 5.367], [8.294, 4.106, 14.214], [5.116, 2.912, 7.793], [6.744, 0.899, 8.582], [8.403, 6.726, 9.79], [7.1, 5.345, 6.048], [7.702, 2.66, 7.094], [7.386, 6.855, 8.552], [2.975, 10.433, 10.084], [7.171, 6.848, 5.368], [0.779, 4.198, 9.886], [4.991, 5.69, 9.63], [4.977, 3.1, 11.129], [7.873, 3.529, 11.643], [4.546, 0.187, 9.782], [8.774, 7.141, 11.312], [7.094, 9.602, 11.191], [1.708, 10.411, 6.651], [7.702, 8.119, 7.585], [9.097, 1.572, 5.278], [6.136, 1.149, 13.221], [1.94, 6.122, 12.047], [4.488, 10.1, 8.248], [6.295, 1.896, 7.391], [2.03, 7.99, 10.011], [1.123, 3.682, 13.772], [5.653, 8.899, 6.074], [4.717, 10.113, 6.639], [10.487, 3.394, 6.581], [1.449, 3.492, 11.166], [3.444, 5.5, 12.138], [4.193, 6.282, 10.904], [4.688, 5.912, 23.722], [1.032, 5.881, 20.04], [2.546, 7.928, 16.521], [6.126, 9.415, 22.195], [0.138, 2.48, 18.214], [8.773, 9.259, 19.912], [8.749, 6.017, 19.7], [7.551, 0.43, 19.544], [2.245, 7.668, 19.613], [1.143, 4.4, 17.899], [6.798, 2.346, 19.956], [9.208, 5.064, 16.523], [2.246, 5.914, 23.67], [0.876, 2.414, 22.19], [9.938, 9.414, 23.721], [5.012, 0.665, 21.904], [6.233, 5.891, 20.064], [7.173, 3.949, 16.012], [0.162, 2.152, 16.164], [10.26, 7.664, 21.907], [7.298, 8.23, 16.343], [5.013, 7.663, 21.908], [0.974, 7.394, 17.947], [10.262, 4.165, 21.906], [10.156, 9.353, 18.474], [2.246, 2.414, 23.663], [6.217, 7.52, 17.982], [8.792, 4.162, 23.299], [6.129, 2.414, 22.2], [7.529, 4.23, 19.634], [9.938, 5.913, 23.721], [7.495, 7.669, 19.591], [3.213, 8.65, 18.242], [5.012, 4.162, 21.907], [2.287, 0.661, 21.708], [6.702, 4.713, 17.836], [0.877, 5.914, 22.195], [2.246, 9.417, 23.668], [3.54, 4.161, 23.296], [7.497, 2.416, 23.677], [7.54, 4.159, 21.714], [7.766, 2.278, 16.796], [5.002, 5.882, 18.1], [10.097, 5.806, 18.235], [7.539, 0.669, 21.715], [1.304, 2.594, 19.866], [7.539, 7.663, 21.714], [4.687, 9.413, 23.719], [3.54, 0.662, 23.293], [5.206, 3.651, 15.898], [6.126, 5.912, 22.197], [5.259, 8.141, 13.564], [3.541, 7.662, 23.297], [7.496, 9.417, 23.668], [6.305, 9.456, 20.064], [2.29, 4.165, 21.709], [0.959, 9.221, 19.971], [8.791, 7.663, 23.298], [9.94, 2.412, 23.719], [10.26, 0.663, 21.903], [7.658, 10.171, 17.556], [4.053, 3.793, 18.391], [4.687, 2.411, 23.722], [3.568, 6.065, 19.501], [6.486, 6.427, 15.446], [2.362, 4.306, 19.535], [7.497, 5.915, 23.67], [3.82, 6.473, 16.601], [9.69, 0.825, 18.791], [2.289, 7.663, 21.713], [0.877, 9.414, 22.194], [8.792, 0.663, 23.298], [0.551, 9.703, 16.494], [4.704, 0.394, 13.376], [5.495, 6.446, 14.002], [6.746, 1.592, 14.653], [1.651, 0.808, 15.453], [6.749, 0.78, 16.332], [4.332, 2.629, 17.043], [5.361, 1.242, 17.379], [4.027, 9.355, 13.752], [8.811, 8.419, 15.034], [1.381, 10.211, 12.33], [6.225, 9.695, 15.616], [10.275, 3.974, 15.187], [0.415, 10.012, 13.848], [3.109, 9.537, 15.266], [9.997, 2.212, 12.133], [8.881, 7.752, 17.819], [2.752, 2.017, 16.678], [1.088, 7.394, 15.127], [3.888, 5.849, 13.667], [10.485, 8.707, 15.038], [9.297, 3.734, 18.859], [1.861, 1.356, 12.86]]}, "structure_after_r2SCAN": {"cell_angstrom": [10.5, 10.5, 29.0], "elements": "Si O O O O O O O O O Si O Si O O Si Si Si O O O O Si O O O O O Si O O Si O O O Si Si O O O O O O O O Si O Si O O Si Si Si O Si Si Si Si O O Si O O Si O O O Si O O Si O O O Hf Hf Hf O O Hf Hf O O O O Hf O O O Hf O O Hf O O O Hf O O Hf Hf Hf O Hf O O O O Hf O Hf O O O Hf Hf O O O O Hf O Hf O Hf O O O O Hf O O O O O O O Hf O O O O Hf Hf O O Ge O In Ge Ge O Ge O Ge O In O O O O O O O Ge O O", "tags": "10111111100010110000100100100100111111000100100010111111100011001100011121121111111122221112121212122121122122222111212221212212122211211121122211111111111111111111111", "positions_angstrom": [[7.72, 4.724, 12.66], [1.604, 3.578, 8.688], [8.83, 1.585, 9.825], [9.662, 3.891, 9.811], [8.806, 5.869, 12.288], [8.068, 9.695, 9.884], [7.134, 0.282, 12.274], [3.659, 3.888, 11.712], [5.512, 9.697, 10.616], [5.848, 6.997, 9.051], [1.526, 3.075, 7.155], [8.261, 9.441, 5.424], [9.001, 2.813, 10.814], [1.726, 1.472, 7.09], [10.287, 7.664, 11.361], [1.133, 6.924, 10.804], [8.939, 3.014, 6.07], [4.393, 4.19, 7.097], [9.164, 0.213, 7.547], [5.529, 4.785, 6.038], [4.676, 1.754, 10.178], [5.599, 0.946, 6.252], [9.341, 0.075, 5.929], [2.59, 9.176, 12.486], [7.541, 5.536, 7.608], [2.897, 3.779, 6.491], [5.73, 2.551, 12.366], [0.413, 10.182, 5.667], [8.28, 0.438, 8.867], [5.646, 4.29, 10.158], [4.138, 5.215, 8.33], [7.196, 8.347, 6.056], [0.802, 5.817, 9.686], [7.599, 8.202, 11.813], [0.594, 10.152, 10.607], [0.884, 2.784, 12.471], [1.728, 9.52, 9.544], [6.288, 5.47, 12.693], [1.435, 9.415, 7.907], [3.192, 10.084, 6.019], [8.231, 4.339, 5.367], [8.12, 4.065, 14.086], [5.116, 2.912, 7.793], [6.744, 0.899, 8.582], [8.392, 6.728, 9.789], [7.1, 5.345, 6.048], [7.702, 2.66, 7.094], [7.386, 6.855, 8.552], [2.939, 10.454, 10.054], [7.171, 6.848, 5.368], [0.718, 4.23, 9.828], [4.976, 5.702, 9.622], [4.938, 3.106, 11.068], [7.789, 3.61, 11.485], [4.516, 0.174, 9.778], [8.742, 7.157, 11.311], [7.049, 9.597, 11.166], [1.708, 10.411, 6.651], [7.702, 8.119, 7.585], [9.097, 1.572, 5.278], [6.042, 1.161, 13.132], [1.866, 6.113, 11.988], [4.488, 10.1, 8.248], [6.295, 1.896, 7.391], [1.994, 8.007, 9.994], [1.016, 3.737, 13.735], [5.653, 8.899, 6.074], [4.717, 10.113, 6.639], [10.487, 3.394, 6.581], [1.336, 3.552, 11.144], [3.35, 5.457, 12.05], [4.126, 6.28, 10.861], [4.359, 5.891, 23.496], [0.711, 5.856, 19.81], [2.296, 7.945, 16.333], [5.798, 9.394, 21.97], [-0.225, 2.477, 18.023], [8.458, 9.253, 19.723], [8.412, 6.016, 19.506], [7.235, 0.437, 19.354], [1.938, 7.655, 19.394], [0.827, 4.381, 17.663], [6.456, 2.34, 19.756], [8.916, 5.063, 16.376], [1.917, 5.893, 23.445], [0.547, 2.393, 21.965], [9.61, 9.393, 23.496], [4.683, 0.644, 21.679], [5.895, 5.877, 19.834], [6.95, 3.857, 15.856], [-0.155, 2.156, 15.978], [9.932, 7.643, 21.682], [7.044, 8.214, 16.157], [4.684, 7.642, 21.683], [0.706, 7.374, 17.715], [9.933, 4.144, 21.68], [9.829, 9.368, 18.286], [1.917, 2.393, 23.438], [5.931, 7.507, 17.762], [8.463, 4.142, 23.074], [5.8, 2.393, 21.975], [7.197, 4.218, 19.422], [9.61, 5.892, 23.496], [7.177, 7.675, 19.384], [2.933, 8.653, 18.057], [4.683, 4.142, 21.682], [1.959, 0.641, 21.483], [6.397, 4.698, 17.615], [0.548, 5.894, 21.97], [1.917, 9.397, 23.443], [3.211, 4.14, 23.071], [7.168, 2.396, 23.452], [7.211, 4.138, 21.489], [7.472, 2.236, 16.786], [4.709, 5.876, 17.887], [9.794, 5.821, 18.083], [7.211, 0.648, 21.49], [0.987, 2.574, 19.625], [7.21, 7.643, 21.488], [4.358, 9.392, 23.494], [3.211, 0.641, 23.068], [4.987, 3.579, 15.672], [5.797, 5.892, 21.972], [5.054, 8.131, 13.348], [3.212, 7.641, 23.072], [7.168, 9.396, 23.443], [5.99, 9.449, 19.835], [1.961, 4.144, 21.484], [0.638, 9.196, 19.751], [8.462, 7.642, 23.072], [9.611, 2.391, 23.494], [9.932, 0.642, 21.678], [7.386, 10.108, 17.363], [3.759, 3.788, 18.153], [4.358, 2.39, 23.497], [3.234, 6.04, 19.245], [6.3, 6.419, 15.282], [2.052, 4.28, 19.3], [7.168, 5.894, 23.445], [3.566, 6.495, 16.363], [9.345, 0.826, 18.617], [1.96, 7.642, 21.488], [0.548, 9.393, 21.968], [8.463, 0.642, 23.073], [0.278, 9.718, 16.308], [4.598, 0.425, 13.221], [5.362, 6.466, 13.827], [6.637, 1.575, 14.576], [1.359, 0.84, 15.275], [6.474, 0.734, 16.209], [4.063, 2.61, 16.825], [5.045, 1.188, 17.19], [3.906, 9.406, 13.675], [8.563, 8.44, 14.843], [1.24, 10.244, 12.252], [5.934, 9.666, 15.427], [10.124, 4.063, 15.101], [0.171, 10.034, 13.672], [2.908, 9.574, 15.133], [9.879, 2.294, 12.089], [8.599, 7.75, 17.632], [2.478, 2.051, 16.437], [0.847, 7.418, 14.904], [3.807, 5.74, 13.576], [10.236, 8.722, 14.852], [8.994, 3.754, 18.713], [1.705, 1.387, 12.829]]}, "run_times": ["melt and quench of 2 cells with the learned potential PET-MAD, 64 runs (167 atoms): 2,345 to 8,513 s each on 4 vCPUs (AMD EPYC, Intel Xeon).", "r²SCAN relaxation, 126 runs (167 atoms): 116 to 744 s each on 16 vCPUs (AMD EPYC, Intel Xeon).", "HSE06 single point, 4 runs (167 atoms): 436 to 985 s each on 16 vCPUs (AMD EPYC, Intel Xeon).", "r²SCAN relaxation (167 atoms): 988 s on 16 vCPUs (Intel Xeon)."]}